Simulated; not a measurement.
{"formula": "Ba6Au2Zn", "space_group": "Fmmm", "property": "Bader charges", "method": {"name": "r²SCAN+rVV10, with Bader's analysis of the density", "program": "our DFT code", "known_error": "In our tests on over 100 crystals, our DFT code's and VASP's mean charges of an element differed by 0.01 e in the median, and by about 0.3 e at most, in perchlorates, where our DFT code's match a calculation with all the electrons."}, "notes": ["A Bader charge is not an oxidation state: in a salt it's usually smaller, and in an alloy it also counts how the atoms share the space.", "Our own script averages the atoms' charges, and gives any maximum of the density on a bond between two like atoms of a non-metal or metalloid to those atoms.", "Electrons between the atoms, as in an electride, count as an atom's unless the density has a maximum there.", "The values leave out spin–orbit coupling."], "structure": {"cell": {"a": 5.713, "b": 15.089, "c": 17.162}, "sites": [["Ba", "8h", 0, 0.3738, 0], ["Ba", "16m", 0, 0.1229, 0.1693], ["Au", "8i", 0, 0, 0.3382], ["Zn", "4a", 0, 0, 0]], "relaxed_in": "r²SCAN+rVV10", "starting_structure": "a calculated one from the Alexandria database"}, "values": {"mean_charges_e": {"Ba": 0.79, "Au": -1.68, "Zn": -1.35}, "mean_basin_volumes_Å3": {"Ba": 40.5, "Au": 43.0, "Zn": 40.7}}, "ground_state": {"method": "r²SCAN+rVV10", "program": "our DFT code", "energy_above_hull_meV_per_atom": 0, "magnetic_order": "none"}, "run_times": {"this_property": ["Our DFT code, r²SCAN+rVV10 single point with Bader charges (9 atoms, 324 k-points): 20 s on 16 vCPUs (AMD EPYC)."]}}